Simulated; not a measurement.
{"formula": "Li2Cu2ZrSe4", "space_group": "C2/m", "property": "orbital make-up of the electronic states", "method": {"name": "r²SCAN, with Löwdin's projections of the states", "program": "our DFT code", "known_error": "In our tests on 61 crystals, our DFT code and VASP agreed within 0.05 eV on a centre and 1 point on a share nine times in ten, but another choice of orbitals often changes a share by 10 to 60% of itself, and typically moves a centre by 0.1 eV, or by 0.3 for an early metal's d and 0.7 for a metal's p."}, "notes": ["Our DFT code projects the states on free atoms' orbitals, made orthogonal by Löwdin's method, and our own script averages over energy, so counts and shares are approximate.", "A shell's centre is the mean energy of the middle 80% of its filled states, over all its element's atoms, and its marks are the means around their 10% and 90% points. Its count includes its share of the bonds, so a formally empty shell has one too.", "Energies are from the valence-band top, and states are counted down to −12 eV, or −17 for Zr 4d and Se 4p. A shell may have gaps between its marks, so its centre is a mean and needn't be a level. Weight in a distant band can pull a mark far out, and the centre too.", "The shares of the highest filled and the lowest empty state are means over any states that are degenerate with them. Those within 0.3 eV can differ, since a flatter band nearby can outweigh that state.", "The rest of the states lies in shells that aren't named, such as most elements' outer s, or in no orbital, as between the atoms. Most metals' empty p shells aren't projected on, so their neighbours' counts and shares take in part of that weight.", "These states are calculated without spin–orbit coupling, which would split Se 4p.", "The remaining notes are on the crystal's structure and ground state.", "r²SCAN puts Cu's and Ag's filled d levels too high, so such a compound's gap is typically 0.6 to 1.1 eV too narrow, and can close."], "values": {"filled_shells": {"Cu 3d": {"electrons_per_atom": 9.7, "centre_eV": -2.41, "lower_mark_eV": -4.0, "upper_mark_eV": -1.1}, "Zr 4d": {"electrons_per_atom": 2.8, "centre_eV": null, "lower_mark_eV": null, "upper_mark_eV": -1.4}, "Se 4p": {"electrons_per_atom": 4.9, "centre_eV": -3.53, "lower_mark_eV": -5.4, "upper_mark_eV": -1.1}}, "shares_within_0.3_eV_of_the_valence_band_top_percent": {"Se 4p": 60, "Cu 3d": 35, "Zr 4d": 3, "the rest": 3}, "shares_within_0.3_eV_of_the_conduction_band_bottom_percent": {"Zr 4d": 76, "Se 4p": 15, "Cu 3d": 3, "the rest": 6}, "shares_of_the_highest_filled_state_percent": {"Se 4p": 63, "Cu 3d": 35, "the rest": 1}, "shares_of_the_lowest_empty_state_percent": {"Zr 4d": 83, "Se 4p": 9, "Cu 3d": 2, "the rest": 6}}, "structure": {"cell": {"a": 14.251, "b": 3.823, "c": 7.379, "beta": 119.45}, "sites": [["Li", "4i", 0.1514, 0, 0.5278], ["Cu", "4i", 0.3183, 0, 0.0145], ["Zr", "2a", 0, 0, 0], ["Se", "4i", 0.2213, 0, 0.2236], ["Se", "4i", 0.4938, 0, 0.7351]], "relaxed_in": "r²SCAN", "starting_structure": "a calculated one, made by putting other elements into a structure from the Materials Project or the Crystallography Open Database and relaxing it with the learned potential PET-OMat"}, "ground_state": {"method": "r²SCAN", "program": "our DFT code", "energy_above_hull_meV_per_atom": 23, "magnetic_order": "none"}, "notes_on_the_results": {"notes": ["Part of Zr 4d lies far down, among the s bands, which pull its lower mark down to −9.5 eV, and can pull its centre too, which comes out at −3.65 eV, so neither is given as a value."]}, "run_times": {"this_property": ["Our DFT code, r²SCAN single point with density of states (9 atoms, 600 k-points, 2,025-point k-mesh for the density of states): 74 s on 16 vCPUs (Intel Xeon)."]}}